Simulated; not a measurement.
{"formula": "Bi12GeO20", "space_group": "I23", "property": "the elastic constants, and the bulk, shear and Young's moduli", "method": {"name": "small strains, starting from the crystal as relaxed in rVV10", "program": "VASP 6.6.1", "run_in": "rVV10", "as_run": ["VASP strained the relaxed crystal, in rVV10."], "in_general": "The cell is strained slightly along each independent direction, its atoms are relaxed, and the elastic constants are read from the stresses, in the ground state's own method and magnetic order. The moduli are Hill's means for a dense polycrystal at 0 K. They say how a perfect crystal gives at first, and nothing of when it yields or breaks. Our DFT code, VASP or ABINIT gives the forces and stresses, and our own scripts fit the constants to them. Outside our DFT code they also relax the atoms, and they correct VASP's stress for its cutoff."}, "notes": ["VASP strained the relaxed crystal, in rVV10."], "values": {"bulk_modulus_in_GPa": 60, "shear_modulus_in_GPa": 32, "Young's_modulus_in_GPa": 82}, "structure": {"cell": {"a": 10.294}, "sites": [["Bi", "24f", 0.0141, 0.1762, 0.6812], ["Ge", "2a", 0, 0, 0], ["O", "8c", 0.1014, 0.1014, 0.1014], ["O", "8c", 0.3055, 0.3055, 0.3055], ["O", "24f", 0.0125, 0.3675, 0.2457]], "relaxed_in": "rVV10", "starting_structure": "a measured one from the Crystallography Open Database"}, "notes_on_the_results": {"notes": ["Elastic constants in GPa (atoms relaxed under strains of about 1%): C₁₁ = 120, C₁₂ = 29.4, C₄₄ = 25.7.", "A polycrystal, by Hill's mean: bulk modulus 59.8 GPa, shear modulus 32.3 GPa, Young's modulus 82.2 GPa, Poisson's ratio 0.27."]}, "run_times": {"this_calculation": ["The learned potential PET-OMat, finite-difference Hessian to precondition DFT's relaxation, 3 runs (33 atoms): 10 to 18 s each on 4 vCPUs (AMD EPYC), summing to 45 s.", "VASP, rVV10 relaxation in a fixed cell for the elastic constants, 3 runs (33 atoms, 32 k-points): from 6.5 min (2 steps) to 22 min (7 steps) on 32 vCPUs, summing to 45 min.", "Together these used 24 vCPU-hours."]}}